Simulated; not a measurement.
{"fragment": "chd", "formula": "C6H8", "covered_by": "dmpd*, 2 in the cell, or 1.3 a nm²", "abbreviations": {"dmpd": "2,4-dimethylpentadienyl, C7H11", "chd": "1,3-cyclohexadiene, C6H8"}, "face": "Ru(0001)", "about": "Part of a network of reactions for the thermal atomic layer deposition of Ru on itself. The slab was cut from the crystal at rev-vdW-DF2's lattice (a = 2.711, c = 4.276 Å), and is 6.4 Å thick, with its lowest 50% of atoms held. In rev-vdW-DF2's tests of this slab with Cl, CO and an adatom, a finer k-mesh than the energies' moved an energy of adsorption by up to 0.01 eV (0.5%), a wider cell (where the site was the same) by 0.01 eV (0.6%), and more held layers by 0.07 eV (3.3%), where the percentages are of those energies' mean size.", "method": "Plane-wave PAW DFT in our DFT code. rev-vdW-DF2 made the structures and vibrations, from starts that learned potentials proposed, and r²SCAN+rVV10, optB88-vdW and RPBE are single points on those structures. optB88-vdW is close kin to rev-vdW-DF2, so their agreement shows little. RPBE has no dispersion, so it binds large fragments too weakly, to the slab and to each other. A star marks what is adsorbed. Energies are electronic, with no zero-point energy unless they say so. PET-MAD ran with D3 dispersion. The slab is Ru100, with its lowest 50 atoms held, in a cell of 1.59 nm² by 25 Å, with a dipole correction. Its k-mesh is 2×2 shifted for structures and 3×3 shifted for energies, which are extrapolated from a Gaussian smearing of 0.2 eV. Each energy had a search for lower electronic states. rev-vdW-DF2's also tested for a magnet, and the other methods have spin only where it found one. In a bond or a structure the slab's atoms are marked (s) and the layer's (l), and z is from the slab's highest atom under the layer alone. Atoms count as bonded within 1.22 times the sum of their covalent radii plus 0.1 Å, and hollows of different stacking aren't told apart. Wavenumbers are with the slab held still, so by the reduced mass the stretch of a bond to one of its atoms is too low, by up to about half where that atom is much the lighter. The layer is held still too, so the stretch of a heavy atom's bond to one of its light atoms can be several times too low. The layer's copies are spectators, and whatever the equation names is added to them. Every structure has that same count, which stay whole on the slab but are arranged anew, and its energy is taken against the layer alone, as its own search arranged it, which needn't be the lowest way. What is added can squeeze the spectators into the rest of a small cell, which can cost more than on a wide face at this coverage. Only a metal atom that is added, bare or in a complex, may bond to spectators, and not if one of its ligands is their like. Any other bond to one counts as another species, and so as another step. Whether such a layer would form, or last at a process's temperature, isn't tested here.", "the_layer_alone_in_rev-vdW-DF2": {"copies_by_their_bonds": {"C to 1 Ru (×3); C to 3 Ru (×2); H to 1 Ru": 2}}, "known_errors": ["Against 9 binding energies of H, O and small molecules on Ru, Rh and Ir, derived from measurements, the mean absolute error was 0.33 eV (29% of the mean size) in rev-vdW-DF2, 0.49 (43%) in r²SCAN+rVV10, 0.33 (29%) in optB88-vdW and 0.29 (25%) in RPBE. In rev-vdW-DF2, all of them were too strong. RPBE's error is mostly that of NH₃ and two alkanes, which it binds too weakly or not at all. In rev-vdW-DF2, 7 differences between them of over 0.2 eV (0.61 on average) were 25% off, and 100% had the right sign. So rev-vdW-DF2 missed our pass mark (0.2 eV and 25%, with differences under 50% off and 85% right in sign). Trends between faces are barely tested. No measured case had a halogen, a precursor or a large ligand, or was on Mo or a compound.", "That check is of clean faces. Among spectators only two values were checked, water's binding among O on Ru and CO's barrier to burning among O on Rh (with 0.44 of a layer, against the measured 0.5), and the mean absolute error was 0.18 eV (20% of the mean size) in rev-vdW-DF2, 0.33 (37%) in r²SCAN+rVV10, 0.18 (21%) in optB88-vdW and 0.27 (30%) in RPBE. These are too few for a pass.", "A lower arrangement may exist. A fragment that is no step's reactant has seldom had such a start.", "Of 161 random states and tops on covered faces, a search twice as long from another seed found one lower by over 0.1 eV for 29 (18%), by 1.12 eV at most, and only a higher one for 25. It found one for 1 of the 2 that had none.", "In 14 random cases with no spin in the narrower cells, VASP's r²SCAN+rVV10 gave the saddles' heights over their two ends within 0.008 eV of this program's on average (1.0% of their mean size), and 0.04 eV at worst."], "search": "The learned potential PET-MAD relaxed 73 starts, and then 32 changes to the lowest. Some were set aside, as it broke up (4 starts). Another learned potential relaxed the lowest again. DFT relaxed 4 of the proposed structures.", "reaction": "chd(g) → chd*", "its_energy_eV": {"covered": {"rev-vdW-DF2": -2.12, "r²SCAN+rVV10": -2.47, "optB88-vdW": -2.02, "RPBE": -0.28, "range": "2.19 eV, 127% of their mean size (0.45 eV without RPBE)", "signs": "agree"}, "clean": {"rev-vdW-DF2": -2.48, "r²SCAN+rVV10": -2.89, "optB88-vdW": -2.29, "RPBE": -0.72}}, "rise_from_the_clean_face_eV": {"rev-vdW-DF2": 0.35, "r²SCAN+rVV10": 0.42, "optB88-vdW": 0.27, "RPBE": 0.44, "range": "0.17 eV, 46% of their mean size (0.15 eV without RPBE)", "signs": "agree"}, "in_rev-vdW-DF2": {"bonded": "C to 2 Ru; C to 1 Ru (×3); H to 1 Ru", "bonded_on_the_clean_face": "C to 1 Ru (×3); C to 2 Ru; H to 1 Ru", "bonds_to_the_slab_Å": {"C1–Ru(s)": [2.4, 2.46], "C3–Ru(s)": [2.2], "C5–Ru(s)": [2.24], "H8–Ru(s)": [1.95], "C13–Ru(s)": [2.17]}, "own_bonds_Å": {"C1–C3": 1.45, "C3–C5": 1.43, "C5–C7": 1.52, "C7–H8": 1.15, "C7–C10": 1.53, "C1–C13": 1.45, "C10–C13": 1.51}, "bader_charge_e": -0.42, "bader_charges_e": {"C1": -0.17, "C3": -0.11, "C5": -0.12, "C7": 0.02, "C10": 0.06, "C13": -0.11}, "work_function_eV": {"the_layer_alone": 3.85, "with_it": 3.52}, "wavenumbers_cm-1": "84 101 108 208 248 284 377 403 504 518 549 706 747 778 814 840 855 883 920 976 980 1049 1080 1095 1128 1189 1235 1279 1308 1348 1362 1396 1414 1473 2408 2844 2858 2899 2934 3001 3026 3044", "to_the_nearest_spectators_Å": ["H6–H(l) 2.15", "H14–H(l) 2.40"], "structure_Å": "C1 0.00 0.00 1.90; H2 -0.81 0.75 2.05; C3 -0.37 -1.40 2.06; H4 -1.40 -1.63 2.35; C5 0.65 -2.39 2.14; H6 0.31 -3.37 2.51; C7 2.06 -2.00 2.54; H8 2.87 -2.27 1.78; H9 2.38 -2.66 3.37; C10 2.22 -0.54 2.95; H11 1.92 -0.44 4.01; H12 3.28 -0.25 2.88; C13 1.37 0.41 2.13; H14 1.50 1.46 2.43; Ru(s) -1.34 0.35 -0.13; Ru(s) 1.37 0.34 -0.03; Ru(s) 0.05 -2.09 0.01; Ru(s) 2.76 -2.05 -0.15; H(l) 1.37 -5.20 2.13; H(l) 2.48 3.62 2.78"}, "notes": ["Some of the clean face's values are from a cell of another width."], "run_times": ["a search for a fragment's layers with the learned potential PET-MAD (244 atoms): 5,777 s on 16 vCPUs (AMD EPYC).", "anneals by molecular dynamics, and relaxations with a learned potential, and not DFT (136 atoms): 109 s on one shared H100.", "relaxations with a learned potential, and not DFT, 2 runs (136 to 150 atoms): 1 to 2 s each on one shared H100.", "rev-vdW-DF2 relaxation of a slab in our DFT code, 8 runs (136 to 150 atoms): 241 to 543 s each on 16 vCPUs (AMD EPYC, Intel Xeon).", "rev-vdW-DF2 single point on a slab in our DFT code, with a search for lower electronic states, 5 runs (136 to 150 atoms): 92 to 1,279 s each on 16 vCPUs (AMD EPYC, Intel Xeon).", "a search for a fragment's poses with the learned potential PET-MAD (114 atoms): 1,292 s on 16 vCPUs (Intel Xeon).", "a search for a fragment's poses among spectators with the learned potential PET-MAD (150 atoms): 563 s on 16 vCPUs (AMD EPYC).", "r²SCAN+rVV10 single point on a slab in our DFT code, with a search for lower electronic states, 2 runs (136 to 150 atoms): 489 to 686 s each on 16 vCPUs (AMD EPYC).", "optB88-vdW single point on a slab in our DFT code, with a search for lower electronic states, 2 runs (136 to 150 atoms): 145 to 207 s each on 16 vCPUs (AMD EPYC, Intel Xeon).", "RPBE single point on a slab in our DFT code, with a search for lower electronic states, 2 runs (136 to 150 atoms): 117 to 307 s each on 16 vCPUs (AMD EPYC, Intel Xeon).", "rev-vdW-DF2 force constants of an adsorbate by finite differences in our DFT code, 3 runs (150 atoms): 1,126 to 1,578 s each on 16 vCPUs (AMD EPYC, Intel Xeon)."]}